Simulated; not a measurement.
{"formula": "CrNi2Zn", "space_group": "P4/mmm", "property": "optical response and colour of a metal", "method": {"name": "r²SCAN", "program": "dft", "known_error": "In our tests on 21 metals, its reflectance near 633 nm missed the measured one by 4 percentage points in the median, but by 19 to 28 in copper, TiN and AuAl₂, and in an earlier test by 38 in VN."}, "notes": ["The spectrum is that of independent particles, without local fields or spin–orbit coupling. The free electrons' damping isn't calculated, but taken as 0.1 eV. The transitions between bands are smeared by 0.1 eV, and their lifetimes, which would smooth peaks and dips, are left out.", "A reflectance is a flat surface's at normal incidence, and the colour is that of its mirror reflection in daylight. They and ε are means over polarisations. The film is free-standing and has that mean ε, and the sunlight is AM1.5G. The sphere is far smaller than the wavelength, and a value for a range is a mean over photon energy.", "These are the figures of the magnetic order that is given, and can change much with that order. The plasma energy and colour can be far off if the moments are false.", "The lowest plasmon is taken as the first energy at which ε₁ rises through zero with an ε₂ under 2, or under 5 if that zero is sharp. The strongest peak of energy loss can lie far higher. Over 8 eV ε₁ often grazes zero, so the plasmon can be many eV wide, and another zero could have counted. Its energy hasn't been tested against measurement.", "The remaining notes are on the crystal's structure and ground state.", "r²SCAN puts the magnetic metals Cr, Fe and Co too low in energy beside many of their compounds, so one that has been made can seem unstable, most of all where that element is among its competing phases.", "r²SCAN can give a metal moments that are too large, or that the real one lacks, and can choose the wrong order."], "values": {"unscreened_plasma_energy_of_free_electrons_eV": 3.27, "polarisation_of_plasmon_and_onset": "none, as they are those of the mean ε", "lowest_plasmon_eV": 12.44, "interband_onset_eV": null, "reflectance_percent": {"450 nm": 64, "550 nm": 66, "633 nm": 70, "650 nm": 70}, "permittivity_at_633_nm": {"ε1": -14, "ε2": 37}, "interband_ε2": {"0.5 eV": 39, "0.75 eV": 41, "1 eV": 42, "1.25 eV": 48, "1.5 eV": 51, "2 eV": 34, "3 eV": 13, "5 eV": 8.1}, "plasmonic_quality_−ε1/ε2_at_633_nm": 0.38, "colour_CIELAB": {"L*": 85, "a*": 3, "b*": 3, "C*": 4}, "sunlight_absorbed_by_an_opaque_piece_percent": 36, "daylight_through_a_10_nm_film_percent": 16, "width_of_hyperbolic_range_eV": 0.0, "absorption_of_a_small_sphere_in_water_um2_per_um3": {"400 to 700 nm": 12, "700 to 1350 nm": 2.5}, "mean_interband_ε2_from_800_to_2500_nm": 44}, "structure": {"cell": {"a": 2.581, "c": 6.976}, "sites": [["Cr", "1a", 0, 0, 0], ["Ni", "2h", 0.5, 0.5, 0.2533], ["Zn", "1b", 0, 0, 0.5]], "relaxed_in": "r²SCAN", "starting_structure": "a calculated one from the Alexandria database"}, "ground_state": {"method": "r²SCAN", "program": "dft", "energy_above_hull_meV_per_atom": 6, "magnetic_order": "antiferromagnetic"}, "notes_on_the_results": {"notes": ["The mean ε₁ first rises through zero at 0.44 eV, but with an ε₂ of 49 that is too damped to count as a plasmon. The lowest zero that is sharp, or has little loss, is the plasmon at 12.44 eV.", "Up to 8 eV, the mean ε₂ of the transitions between bands has local peaks of 53 at 1.6 eV and 5.6 at 6.6 eV. It is already over 1 at 0.3 eV, the lowest energy that is looked at, so no onset is given. A clear window, in which it stays under 1 just above the plasmon, is looked for only where the plasmon lies under 5 eV.", "At 633 nm, depending on the polarisation, it reflects 67% across c and 77% along c, a contrast of 10 points.", "The absorption of a small sphere of it in water has no strong, clear peak between 0.5 and 5 eV, but rises to 66 μm² per μm³ by 5 eV. The sphere's plasmon needs ε₁ near −3.5 and a small ε₂.", "From 1.60 eV to 1.82 eV, ε₁ is negative for one polarisation and positive for another, and that is the widest of several such stretches. But to count as hyperbolic it has to be larger in size than ε₂ in both, and no such range is 0.05 eV wide. Within that stretch it comes nearest at 1.68 eV, where ε is 9.1 + 44i across c and −16 + 73i along c."]}, "run_times": {"this_property": ["r²SCAN single point with independent-particle optics (8 atoms, 968 k-points, 484-point k-mesh for the optics, 125 bands, k·p interpolation between the k-points, spin-polarised): 2.6 min on 4 vCPUs (AMD EPYC)."]}}